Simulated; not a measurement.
{"formula": "LiBa3N", "space_group": "P6_3/mmc", "property": "a calculation that gave no result", "of": {"calculation": "magnetocrystalline anisotropy", "settings": {"functional": "r2SCAN", "self-consistent": false}}, "method": {"name": "magnetocrystalline anisotropy, for the crystal as relaxed in r²SCAN+rVV10", "program": "dft"}, "caution": "The crystal's structure or ground state is in some doubt; see the notes after the results.", "structure": {"cell": {"a": 8.215, "c": 6.851}, "sites": [["Li", "2c", "1/3", "2/3", 0.25], ["Ba", "6h", 0.8531, 0.7062, 0.25], ["N", "2a", 0, 0, 0]], "relaxed_in": "r²SCAN+rVV10", "starting_structure": "a calculated one from the Materials Project"}, "ground_state": {"method": "r²SCAN+rVV10", "program": "dft", "energy_above_hull_meV_per_atom": 0, "magnetic_order": "ferromagnetic", "kind_of_order_is_decided_in_this_method": false}, "notes_on_the_results": {"notes": ["The anisotropy is not settled, since the spins' response to spin–orbit coupling could not be solved.", "The remaining notes are on the crystal's structure and ground state.", "The magnetic order is undecided, since a rougher run with opposed spins, which are slight within the atomic spheres, ended near or below parallel spins and wasn't followed up. DFT often gives a metal weak moments that the real one lacks, so this one's may not be real."]}, "run_times": {"this_calculation": ["r²SCAN single point with force-theorem magnetic anisotropy, stopped by an error, 2 runs (10 atoms, 150 k-points, spin-polarised): 50 s to 2.1 min each on 16 vCPUs (AMD EPYC)."]}}